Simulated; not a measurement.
{"formula": "SbN2Se2", "space_group": "C2/m", "property": "orbital make-up of the electronic states", "method": {"name": "r²SCAN+rVV10, with Löwdin's projections of the states", "program": "our DFT code", "known_error": "In our tests on 61 crystals, our DFT code and VASP agreed within 0.05 eV on a centre and 1 point on a share nine times in ten, but another choice of orbitals often changes a share by 10 to 60% of itself, and typically moves a centre by 0.1 eV, or by 0.3 for an early metal's d and 0.7 for a metal's p."}, "notes": ["Our DFT code projects the states on free atoms' orbitals, made orthogonal by Löwdin's method, and our own script averages over energy, so counts and shares are approximate.", "A shell's centre is the mean energy of the middle 80% of its filled states, over all its element's atoms, and its marks are the means around their 10% and 90% points. Its count includes its share of the bonds, so a formally empty shell has one too.", "What a shell has below the lowest energy that is counted, as in the 2s bands of N, O and F, is left out, so its count can be short.", "Energies are from the Fermi level, and states are counted down to −12 eV, or −17 for Sb 5s. A shell may have gaps between its marks, so its centre is a mean and needn't be a level. Weight in a distant band can pull a mark far out, and the centre too.", "Densities of states are of both spins, and are converged to about 5%, except beside narrow peaks and in dips. Those at the Fermi level are averaged over about 0.1 eV, so beside a steep edge they take in its tail.", "The rest of the states lies in shells that aren't named, such as most elements' outer s, or in no orbital, as between the atoms.", "These states are calculated without spin–orbit coupling, which would split Sb 5p and Se 4p."], "structure": {"cell": {"a": 6.636, "b": 3.824, "c": 9.994, "beta": 82.52}, "sites": [["Sb", "2a", 0, 0, 0], ["N", "4i", 0.0557, 0, 0.5359], ["Se", "4i", 0.3661, 0, 0.8322]], "relaxed_in": "r²SCAN+rVV10", "starting_structure": "a calculated one from the Alexandria database"}, "values": {"filled_shells": {"Sb 5s": {"electrons_per_atom": 1.7, "centre_eV": -9.27, "lower_mark_eV": -14.3, "upper_mark_eV": -2.3}, "Sb 5p": {"electrons_per_atom": 2.1, "centre_eV": -4.14, "lower_mark_eV": -5.5, "upper_mark_eV": -2.6}, "N 2p": {"electrons_per_atom": 3.0, "centre_eV": -6.71, "lower_mark_eV": -8.5, "upper_mark_eV": -5.4}, "Se 4p": {"electrons_per_atom": 4.3, "centre_eV": -2.73, "lower_mark_eV": -5.8, "upper_mark_eV": -1.0}}, "states_at_the_fermi_level_per_eV_per_atom": 0.47, "mean_states_per_eV_per_atom_in_ranges_from_the_fermi_level": {"−1.5 to 0 eV": 0.25, "−0.3 to 0 eV": 0.31, "0 to 0.3 eV": 0.36, "0 to 1.5 eV": 0.14}, "shares_at_the_fermi_level_percent": {"Se 4p": 75, "Sb 5s": 21, "Sb 5p": 2, "N 2p": 1, "the rest": 2}, "states_at_the_fermi_level_per_eV_per_atom_of_its_element": {"Sb 5s": 0.5, "Sb 5p": 0.036, "N 2p": 0.006, "Se 4p": 0.88}}, "ground_state": {"method": "r²SCAN+rVV10", "program": "our DFT code", "energy_above_hull_meV_per_atom": 59, "magnetic_order": "none"}, "notes_on_the_results": {"notes": ["Within 1.5 eV of the Fermi level the density of states, per eV and atom and averaged over about 0.1 eV, is highest (0.62) at the lower end of that range. Within 1.5 eV of the Fermi level it is lowest (0.000) at +1.20 eV."]}, "run_times": {"this_property": ["Our DFT code, r²SCAN+rVV10 single point with density of states (5 atoms, 484 k-points, 2,800-point k-mesh for the density of states): 30 s on 16 vCPUs (Intel Xeon)."]}}